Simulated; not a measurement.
{"formula": "Rb3GaSe3", "space_group": "C2/m", "property": "effective masses", "method": {"name": "r²SCAN+rVV10 without spin–orbit coupling or phonons, as the bare bands' conductivity masses, averaged over each edge's carriers at 300 K", "program": "The DFT code and BoltzTraP2 26.3.1", "known_error": "We have no test on bands as narrow as its holes', whose masses depend strongly on the functional, and whose real carriers often hop as small polarons, while in our tests the electrons' masses of 12 semiconductors were 8% off HSE06's."}, "notes": ["A carrier's mass is the harmonic mean over directions.", "The distance to the next band is the least at one k-point, among the states within 0.1 eV of the edge.", "A density-of-states mass gives the effective density of states at 300 K, and can lie under the conductivity mass where a band isn't parabolic.", "Coordinates of k are in the reciprocal axes of the conventional cell.", "The remaining notes are on the crystal's structure and ground state.", "The gap in r²SCAN+rVV10 is typically 20 to 30% too narrow, by our tests."], "structure": {"cell": {"a": 9.13, "b": 13.526, "c": 8.048, "beta": 102.56}, "sites": [["Rb", "4g", 0, 0.1756, 0], ["Rb", "4h", 0, 0.2483, 0.5], ["Rb", "4i", 0.3911, 0, 0.1495], ["Ga", "4i", 0.1666, 0, 0.6519], ["Se", "4i", 0.1033, 0, 0.3354], ["Se", "8j", 0.2088, 0.3552, 0.2236]], "relaxed_in": "r²SCAN+rVV10", "starting_structure": "a calculated one, made by putting other elements into a structure from the Materials Project or the Crystallography Open Database and relaxing it with the learned potential PET-OMat"}, "values": {"electron_mass_mₑ": 0.3, "electron_masses_by_direction_mₑ": {"at 16° from [101]": 0.26, "along b": 0.29, "at 9° from [10−1]": 0.35}, "electron_density_of_states_mass_mₑ": 0.29, "effective_density_of_conduction_states_at_300_K_per_cm3": 3.9e+18, "conduction_bottom_at": "Γ", "distance_to_the_next_conduction_band_eV": 0.77, "hole_mass_mₑ": 3.6, "hole_masses_by_direction_mₑ": {"at 20° from the normal to the bc plane": 2.7, "along b": 2.9, "at 20° from c": 8.4}, "hole_density_of_states_mass_mₑ": 3.1, "effective_density_of_valence_states_at_300_K_per_cm3": 1.4e+20, "valence_top_at": "zone-boundary point k = (0, 1, 0)", "distance_to_the_next_valence_band_eV": 0.04}, "ground_state": {"method": "r²SCAN+rVV10", "program": "dft", "energy_above_hull_meV_per_atom": 7, "magnetic_order": "none"}, "notes_on_the_results": {"notes": ["The remaining notes are on the crystal's structure and ground state.", "The crystal lies 7 meV per atom above another structure of this formula, one built by analogy with a form of K₃GaSe₃, in space group P2_1/c."]}, "run_times": {"this_property": ["r²SCAN+rVV10 single point with band energies, 6 runs (14 atoms, 3×3×3 k-mesh): from 7 s (bands at 39 k-points) to 27 s (bands at 181 k-points) on 16 vCPUs, summing to 1.7 min.", "BoltzTraP2, band interpolation and Boltzmann transport (14 atoms, 8 bands, 509 irreducible k-points): 21 s on 4 vCPUs (AMD EPYC).", "Together these used 28 vCPU-minutes."]}}